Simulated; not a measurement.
{"material": "amorphous Co₆₉B₁₆Fe₁₅", "nominal_atomic_percent": {"B": 16.0, "Co": 69.0, "Fe": 15.0}, "how_its_cells_were_made": "The learned potential PET-OMat-S 1.0 cooled 4 melts of about 100 atoms (starting temperature 2700 to 3000 K) at 75 to 82 K/ps, with its pressure corrected to DFT's, to 45% of their starting temperature, and then to 300 K in a few ps. VASP, in r²SCAN at one k-point, with collinear spin from a ferromagnetic start, then relaxed each glass's atoms and volume at 0 K. So fast a quench leaves more disorder than a real glass has, and the composition may really crystallise or unmix.", "cell": "Number 1 of 4. One cell's values scatter about the glass's.", "atoms_in_the_cell": {"B": 16, "Co": 68, "Fe": 15}, "structure": {"method": "A learned potential's quench, relaxed in r²SCAN by VASP.", "cubic_cell_side_angstrom": 10.033, "positions_angstrom": {"B": [[2.73, 1.77, 3.97], [4.28, 2.09, 2.07], [7.74, 6.08, 5.01], [5.93, 9.06, 7.03], [5.27, 4.71, 4.57], [0.16, 5.5, 6.5], [7.04, 1.05, 0.73], [0.51, 3.12, 8.26], [3.75, 7.24, 8.23], [6.98, 6.01, 1.09], [8.96, 0.34, 4.45], [2.35, 6.75, 3.25], [7.8, 3.12, 5.33], [6.54, 4.17, 8.02], [2.7, 4.35, 5.29], [8.88, 8.27, 6.94]], "Co": [[0.27, 9.43, 8.3], [3.38, 1.01, 8.18], [7.61, 8.58, 3.9], [3.76, 6.51, 1.77], [7.75, 9.97, 6.32], [5.06, 0.8, 6.57], [1.41, 3.98, 0.36], [5.66, 4.5, 9.98], [8.62, 9.93, 9.91], [2.94, 1.94, 0.3], [5.68, 0.02, 2.48], [8.48, 6.21, 7.1], [1.76, 8.05, 4.8], [0.67, 7.38, 6.94], [3.44, 5.49, 9.23], [8.14, 0.15, 2.28], [9.4, 1.96, 5.77], [5.51, 5.14, 2.34], [0.63, 0.45, 1.66], [0.77, 1.64, 9.57], [7.04, 4.04, 3.77], [7.09, 2.69, 9.51], [4.32, 7.74, 6.23], [7.64, 5.55, 9.17], [1.27, 3.15, 4.34], [9.07, 2.28, 3.44], [1.61, 2.5, 2.17], [4.63, 8.97, 8.57], [2.24, 9.71, 9.81], [5.53, 2.86, 5.4], [9.36, 7.38, 8.96], [2.17, 4.83, 2.71], [2.6, 3.37, 8.33], [5.02, 1.11, 0.31], [0.33, 6.68, 2.83], [2.99, 0.03, 5.3], [5.88, 6.61, 4.42], [3.19, 2.45, 5.91], [6.28, 2.42, 2.09], [5.51, 6.92, 0.02], [3.92, 3.5, 3.6], [6.38, 9.16, 0.44], [9.25, 3.73, 9.68], [0.67, 5.35, 8.52], [2.0, 8.47, 2.25], [6.99, 7.64, 6.12], [1.25, 5.69, 4.82], [1.65, 6.25, 0.84], [9.14, 4.57, 4.97], [1.91, 7.53, 9.02], [1.04, 0.73, 4.04], [9.41, 5.81, 0.73], [6.78, 4.78, 6.11], [3.66, 5.93, 4.49], [8.11, 7.78, 1.17], [2.49, 8.93, 7.24], [7.7, 4.17, 1.42], [4.93, 2.83, 8.23], [0.15, 9.52, 5.87], [4.62, 1.25, 4.07], [4.4, 4.56, 6.58], [3.77, 3.93, 1.15], [8.72, 3.86, 7.4], [9.83, 8.86, 3.33], [3.08, 0.47, 2.28], [9.34, 7.22, 5.02], [6.55, 0.52, 8.53], [1.08, 3.79, 6.51]], "Fe": [[5.6, 6.27, 7.76], [8.06, 6.16, 2.96], [8.96, 2.04, 1.1], [7.02, 2.26, 6.99], [4.06, 8.71, 0.94], [7.24, 8.19, 8.51], [9.89, 4.29, 2.51], [2.55, 5.97, 6.93], [7.08, 1.28, 4.39], [3.93, 8.3, 3.61], [5.64, 9.26, 4.9], [0.29, 8.38, 0.74], [8.97, 1.44, 8.14], [1.35, 1.3, 7.04], [5.98, 7.65, 2.36]]}}, "density": {"method": "The volume that VASP's r²SCAN gave after the learned potential's quench.", "known_error": "Against 31 measured amorphous metals it was 3% high on average, and its root-mean-square error in a change was 9%.", "g_per_cm3": 8.25}}